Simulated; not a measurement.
{"title": "HF replacing OH on (*O)₃Si(OH), with H₂O as the proton's relay, on α-quartz SiO₂(10-10) with 7.6 vicinal silanols per nm²", "sort": "exchange of an end group", "process": "chemical etching, by neutral molecules or atoms in a vacuum, with no ions, light or solvent", "equation": "(*O)₃Si(OH) + HF(g) + H₂O(g) → (*O)₃SiF + H₂O(g) + H₂O(g)", "notation": "A star marks an atom that is bound to the rest of the solid, a dot a dangling bond, and (g) one molecule or atom in the gas.", "surface": "α-quartz SiO₂(10-10) with 7.6 vicinal silanols per nm².", "molecules": ["HF, hydrogen fluoride", "H₂O, water"], "series": [{"series": "A molecule breaks one of a surface atom's bonds (the etchant: HF; the surface: α-quartz SiO₂(10-10) with 7.6 vicinal silanols per nm²; the site: 1; the bond: to OH; the atom's end groups: (OH); the atom's bonds to the solid: 3)", "what_changes": "the proton's relay", "here": "H₂O"}, {"series": "A molecule breaks one of a surface atom's bonds (the etchant: HF; the proton's relay: H₂O; the atom's end groups: (OH); the atom's bonds to the solid: 3; the kind of bond: an end group's)", "what_changes": "the surface and its site", "here": "α-quartz SiO₂(10-10) with 7.6 vicinal silanols per nm²; site 1; (*O)₃Si(OH); bond to OH"}], "method": {"slab": "The slab was cut from the bulk crystal, with six planes of Si. Its lowest layers are held at the bulk's places, and their cut bonds are capped with OH. Its top was annealed with the learned potential PET-MAD-S 1.6, and r²SCAN+rVV10 then chose among several forms. For this record DFT relaxed all but the 50 held atoms of the slab's 120 (Si₃₀H₂₀O₇₀), in a periodic cell of 11.12 by 11.80 Å at 85° (1.31 nm²) that is 25 Å high. The cell's sides and the held atoms' places were set beforehand, with our DFT code, another plane-wave PAW code.", "dft": "Plane-wave PAW DFT in VASP 6.6.1, with a cutoff of 500 eV, the Γ point alone, Gaussian smearing of 0.01 eV and a dipole correction. Each gas is one molecule in a box, at the same cutoff. The PAW datasets are VASP's F_GW_new, H_GW, O_GW_new and Si, whose projectors are applied in real space on slabs. Structures were converged on r²SCAN+rVV10's own forces, to 0.03 eV/Å unless a doubt says otherwise, by our optimiser, in which a learned potential only chooses the next point. A few later relaxations took BFGS steps instead. Each energy is then a single point from a fresh start, with its total moment held at a whole number. Where a closed shell on a slab had orbitals that polarise easily, or a narrow gap, a start with opposed moments was tried too, and a triplet if that won, if the gap was narrow or, in r²SCAN+rVV10, if one atom had filled and empty levels close together. A molecule with a small gap was tried at other total moments. Other methods began from r²SCAN+rVV10's moments, and on a slab kept an open shell's total. The lowest state is given, and that search can miss a lower one. The values in HSE06-D3(BJ), rev-vdW-DF2 and RPBE are such single points on r²SCAN+rVV10's structures, and not those methods' own minima or saddles. RPBE has no dispersion term, so can put a state that dispersion binds, as it does a large adsorbed molecule, far too high. Short launches in RPBE start each run, seed its spins, and print the charges of r²SCAN+rVV10's orbitals, which they then hold still. Their energies and forces, of which VASP can warn, aren't used. HSE06's exact exchange is on VASP's coarser grid (PRECFOCK = Fast), which by an estimate puts about 1% of such cases off by 0.02 to 0.05 eV, or over 10% of a small value.", "search": "Paths were searched with the potential PET-MAD (PET-MAD-S 1.6, learned from r²SCAN without spin), with D3(BJ) added. From 1 choice of reacting atoms it relaxed 167 poses with the bonds half made, tried to climb from 17 of them to saddles, and drove the bonds from 16 other starts, and found 30 paths, repeats included. 6 of the lowest paths were then tried in DFT. The record gives one that runs downhill from the gas if there is one, and otherwise the lowest, preferring those without side reactions. Each saddle has a negative curvature in DFT, and was followed down on both sides. A lower path, or another reaction altogether, may exist. Any barrier between the gas and the path's start wasn't searched for in DFT. Beside those counts, a second search from 26 new starts, with another learned potential, offered DFT two further paths. The lowest product was also sought by a second search, from new starts. Adsorbed forms were then sought again, by 236 relaxations on PET-MAD, this time also keeping those in which a proton passes to a base. DFT relaxed 1 of the new forms, which gave the adsorbed complex.", "clusters": "A value “on a cluster” is the slab's in HSE06-D3(BJ), plus the named method's less HSE06-D3(BJ)'s on H7FO5Si, which is cut from each structure around the reacting atoms, with H on its 3 cut bonds. A gas is its own cluster. Those runs are PySCF's, all-electron and scalar-relativistic (X2C), with density fitting and no counterpoise correction. The functionals are in x2c-TZVPPall with added diffuse functions, and the VV10 and rVV10 terms are evaluated on densities that were converged without them. CCSD(T) is on restricted Hartree–Fock orbitals in x2c-TZVPPall, with a frozen core, and without the empty natural orbitals that MP2 and HSE06 hardly fill. MP2 adds those orbitals and the step to x2c-QZVPPall with diffuse functions, without extrapolating. Whatever the cluster leaves out, such as most of a molecule's binding by dispersion, stays the hybrid's. As a test of the cut, the change from r²SCAN+rVV10 to HSE06-D3(BJ) in the barrier differs by 0.03 eV between cluster and slab, or 3% of that value. In six steps of deposition, ωB97M-V's values on a cluster lay a mean 0.07 eV (6%) from its values on the whole slab in our DFT code, mostly binding more, and 0.19 eV (25%) for one adsorption.", "zero_point_terms": "They are harmonic, from the vibrations of 11 atoms at and around the reacting bonds, with all the others held. DFT's are from central differences of 0.03 Å, which soften the turning of an X–H, so that a free H₂'s or HF's reads up to about 200i cm⁻¹. "}, "known_errors": ["Where 17 saddles from the same search were set against experiments, mostly for small molecules on silicon and metals, r²SCAN+rVV10's energy from the gas was off by 0.38 eV on average (70% of their mean size), and too low in 16. Against seven measured activation energies of eliminations from silanes, halodisilanes and germanes in the gas, r²SCAN+rVV10 with zero-point terms was off by 0.18 eV on average (8%), and missed our mark on the changes between like reactions (0.28 eV off, or about 100% of their mean size). On those molecules ωB97M-V (7%) and CCSD(T) (5%) met our marks. The highest step of one atom's removal didn't predict the measured activation energies of eight whole etches of Si and SiO₂, and missed our mark. Three of those, all by halogens or their atoms, had a stage for which no path to a stable product was found, and the other five were off by 0.8 eV on average (about 80%). These checks, and any counts of repeated searches, are from calculations in our DFT code, another code. The quickest 26 of 28 steps that were searched afresh in both codes had the same sort of outcome, though in one a search found only a part of the path. Their r²SCAN+rVV10 barriers and other energies differed by a mean 0.018 eV (under 2%), and by at most 0.05 eV but for two reaction energies (0.13 and 0.28 eV), whose searches probably found different products. The other 2 weren't compared.", "In a random 44 steps with a whole barrier, a harder search from another seed moved that by a mean 0.04 eV (3%), and lowered no highest saddle by over 0.05 eV, but in two it found only a barrier 0.3 or 0.5 eV (5 or 48%) higher. Of eight with a partial or stray path, it lowered one by 1.05 eV (75% of those barriers' mean). Of 11 with no barrier, it gave a saddle in one. ", "Energies are electronic ones, extrapolated to no smearing, with no zero-point, thermal or entropy terms and no spin–orbit coupling. They hold for this slab and coverage, and the slab's size wasn't varied for this case.", "A lower adsorbed form may still lie nearby. "], "doubts": ["Some of these results are doubtful; see the notes after them."], "reacting_bonds": {"mechanism_searched": "The reacting Si atom gains F, and the O atom from which it parts gains H. The proton goes by way of H₂O, which takes it and gives up one of its own.", "site_and_mechanism": "by a relay", "bonds_to_form": ["Si71–F121", "O123–H122", "O111–H124"], "bonds_to_break": ["F121–H122", "O123–H124", "Si71–O111"]}, "outcome": "Two saddles were found on the path. The step's largest rise is from the path's end to the products apart.", "values": [{"quantity": "barrier", "definition": "The energy of saddle 2 less that of the adsorbed complex. It's the path's largest rise from a minimum to a later saddle. The path itself starts 0.24 eV above the latter, and no barrier between those two was calculated. Each method takes its own largest such value, among the sound states that it calculated, so in CCSD(T) on a cluster, HSE06-D3(BJ) and ωB97M-V on a cluster it's from the adsorbed complex to saddle 1.", "eV": {"r²SCAN+rVV10": 1.18, "CCSD(T) on a cluster": 1.35, "HSE06-D3(BJ)": 1.32, "rev-vdW-DF2": 1.26, "RPBE": 1.49, "ωB97M-V on a cluster": 1.27}, "agreement": "The slab's 3 methods with dispersion span 0.14 eV, or 12% of r²SCAN+rVV10's value.", "zero_point_term_to_add_eV": {"r²SCAN+rVV10": 0.01}}, {"quantity": "saddle's energy from the gas", "definition": "The energy of saddle 2 less that of the reactants apart. It's negative where the saddle lies below the gas's level. Each method takes its own largest such value, among the sound states that it calculated, so in CCSD(T) on a cluster, HSE06-D3(BJ) and ωB97M-V on a cluster it's from the reactants apart to saddle 1.", "eV": {"r²SCAN+rVV10": -0.29, "CCSD(T) on a cluster": 0.18, "HSE06-D3(BJ)": -0.02, "rev-vdW-DF2": -0.08, "RPBE": 0.9, "ωB97M-V on a cluster": 0.02}, "agreement": "The slab's 3 methods with dispersion agree on the sign, and span 0.27 eV, or 93% of r²SCAN+rVV10's value. RPBE, without dispersion, has the opposite sign to r²SCAN+rVV10. CCSD(T) on a cluster has the opposite sign to r²SCAN+rVV10.", "zero_point_term_to_add_eV": {"r²SCAN+rVV10": 0.2}}, {"quantity": "reverse barrier", "definition": "The energy of saddle 2 less that of the path's end. It's the largest such rise on the way back from the path's end. Each method takes its own largest such value, among the sound states that it calculated, so in CCSD(T) on a cluster, HSE06-D3(BJ) and ωB97M-V on a cluster it's from the path's end to saddle 1.", "eV": {"r²SCAN+rVV10": 1.18, "CCSD(T) on a cluster": 1.52, "HSE06-D3(BJ)": 1.3, "rev-vdW-DF2": 1.2, "RPBE": 1.5, "ωB97M-V on a cluster": 1.35}, "agreement": "The slab's 3 methods with dispersion span 0.12 eV, or 10% of r²SCAN+rVV10's value.", "zero_point_term_to_add_eV": {"r²SCAN+rVV10": -0.02}}, {"quantity": "largest rise", "definition": "Each method's own largest rise from one state to a later one, between the reactants and the products, among the states that it calculated. In r²SCAN+rVV10 it's from the path's end to the products apart. In r²SCAN+rVV10 its surface after the step lies 0.16 eV above the lowest product found, so a better way to the gas may need up to that much less.", "eV": {"r²SCAN+rVV10": 1.5, "CCSD(T) on a cluster": 1.37, "HSE06-D3(BJ)": 1.4, "rev-vdW-DF2": 1.42, "RPBE": 1.49, "ωB97M-V on a cluster": 1.38}, "agreement": "The slab's 3 methods with dispersion span 0.10 eV, or 7% of r²SCAN+rVV10's value.", "zero_point_term_to_add_eV": {"r²SCAN+rVV10": -0.22}}, {"quantity": "adsorption energy", "definition": "The energy of the adsorbed complex less that of the reactants apart. It's negative where the gas binds, before it reacts. Only places near the reacting sites were searched.", "eV": {"r²SCAN+rVV10": -1.47, "CCSD(T) on a cluster": -1.17, "HSE06-D3(BJ)": -1.34, "rev-vdW-DF2": -1.35, "RPBE": -0.59, "ωB97M-V on a cluster": -1.25}, "agreement": "The slab's 3 methods with dispersion agree on the sign, and span 0.13 eV, or 9% of r²SCAN+rVV10's value. RPBE, without dispersion, has the same sign as r²SCAN+rVV10.", "zero_point_term_to_add_eV": {"r²SCAN+rVV10": 0.18}}, {"quantity": "reaction energy", "definition": "The energy of the products apart less that of the reactants apart. It's negative where the step releases energy. The surface after was relaxed from this path's end, and may not be in its lowest form.", "eV": {"r²SCAN+rVV10": 0.03, "CCSD(T) on a cluster": 0.03, "HSE06-D3(BJ)": 0.06, "rev-vdW-DF2": 0.08, "RPBE": -0.05, "ωB97M-V on a cluster": 0.05}, "agreement": "The slab's 3 methods with dispersion agree on the sign, and span 0.05 eV.", "zero_point_term_to_add_eV": {"r²SCAN+rVV10": 0.0}}, {"quantity": "reaction energy to the lowest product found", "definition": "The same equation's energy, to the lowest product found, which was built from another halogen's product of this step, and relaxed by DFT. No path to that product was calculated. This case's series take this value. Its route or site: by a relay. In it Si71 is bonded to F121, O77, O56 and O65; F121 is bonded to Si71.", "eV": {"r²SCAN+rVV10": -0.14, "HSE06-D3(BJ)": -0.1, "rev-vdW-DF2": -0.06, "RPBE": -0.16}, "agreement": "The slab's 3 methods with dispersion agree on the sign, and span 0.08 eV, or 57% of r²SCAN+rVV10's value. RPBE, without dispersion, has the same sign as r²SCAN+rVV10."}, {"quantity": "reaction energy before anything leaves", "definition": "The energy of the path's end less that of the reactants apart.", "eV": {"r²SCAN+rVV10": -1.47, "CCSD(T) on a cluster": -1.33, "HSE06-D3(BJ)": -1.32, "rev-vdW-DF2": -1.28, "RPBE": -0.6, "ωB97M-V on a cluster": -1.33}, "agreement": "The slab's 3 methods with dispersion agree on the sign, and span 0.19 eV, or 13% of r²SCAN+rVV10's value. RPBE, without dispersion, has the same sign as r²SCAN+rVV10.", "zero_point_term_to_add_eV": {"r²SCAN+rVV10": 0.22}}, {"quantity": "desorption energy of what leaves", "definition": "The energy of the products apart less that of the path's end. It includes the surface's relaxation afterwards, and no barrier to it was searched for. In r²SCAN+rVV10 its surface after the step lies 0.16 eV above the lowest product found, so a better way to the gas may need up to that much less.", "eV": {"r²SCAN+rVV10": 1.5, "CCSD(T) on a cluster": 1.37, "HSE06-D3(BJ)": 1.38, "rev-vdW-DF2": 1.36, "RPBE": 0.56, "ωB97M-V on a cluster": 1.38}, "agreement": "The slab's 3 methods with dispersion agree on the sign, and span 0.14 eV, or 9% of r²SCAN+rVV10's value. RPBE, without dispersion, has the same sign as r²SCAN+rVV10.", "zero_point_term_to_add_eV": {"r²SCAN+rVV10": -0.22}}], "rate_constants": {"about": "log₁₀ of rates in s⁻¹ over one saddle at one site, by harmonic transition-state theory. Each takes its method's energies, and r²SCAN+rVV10's quantum vibrations of the atoms that the zero-point terms cover, with those under 50 cm⁻¹ raised to that. The spread is that of the methods with dispersion. It isn't the whole error, since tunnelling, other paths, anharmonic motion and the other atoms' entropy are left out. None is given where a barrier is too low for the theory, or from a molecule that the method binds by under 3kT. They haven't been checked against measurements, and aren't rates of growth or etching.", "tables": [{"of": "From the adsorbed complex over saddle 2. The molecule can desorb instead, so this doesn't rank gases by how readily they react. The products lie above this saddle, so the whole step can be far slower. In CCSD(T) on a cluster and ωB97M-V on a cluster another of the path's rises is larger, so there the step can be slower than this.", "rates": [{"celsius": 25, "log10_per_second": {"r²SCAN+rVV10": -7.4, "CCSD(T) on a cluster": -7.6, "HSE06-D3(BJ)": -9.6, "rev-vdW-DF2": -8.9, "RPBE": -12.7, "ωB97M-V on a cluster": -7.0}, "spread_in_decades": 2.6}, {"celsius": 250, "log10_per_second": {"r²SCAN+rVV10": 1.5, "CCSD(T) on a cluster": 1.4, "HSE06-D3(BJ)": 0.2, "rev-vdW-DF2": 0.7, "RPBE": -1.5, "ωB97M-V on a cluster": 1.7}, "spread_in_decades": 1.5}, {"celsius": 600, "log10_per_second": {"r²SCAN+rVV10": 6.3, "CCSD(T) on a cluster": 6.2, "HSE06-D3(BJ)": 5.6, "rev-vdW-DF2": 5.8, "RPBE": 4.5, "ωB97M-V on a cluster": 6.4}, "spread_in_decades": 0.8}]}, {"of": "Backwards from the path's end over saddle 2. The molecule can desorb instead, so this doesn't rank gases by how readily they react. In CCSD(T) on a cluster and ωB97M-V on a cluster another of the path's rises is larger, so there the step can be slower than this.", "rates": [{"celsius": 25, "log10_per_second": {"r²SCAN+rVV10": -7.5, "CCSD(T) on a cluster": -10.4, "HSE06-D3(BJ)": -9.3, "rev-vdW-DF2": -7.8, "RPBE": -12.9, "ωB97M-V on a cluster": -8.3}, "spread_in_decades": 2.9}, {"celsius": 250, "log10_per_second": {"r²SCAN+rVV10": 0.8, "CCSD(T) on a cluster": -0.9, "HSE06-D3(BJ)": -0.2, "rev-vdW-DF2": 0.6, "RPBE": -2.3, "ωB97M-V on a cluster": 0.3}, "spread_in_decades": 1.7}, {"celsius": 600, "log10_per_second": {"r²SCAN+rVV10": 5.2, "CCSD(T) on a cluster": 4.2, "HSE06-D3(BJ)": 4.6, "rev-vdW-DF2": 5.1, "RPBE": 3.3, "ωB97M-V on a cluster": 4.9}, "spread_in_decades": 1.0}]}]}, "notes": ["The first search's path had its top at -0.29 eV from the reactants apart in r²SCAN+rVV10, and a saddle at which none of the step's bonds was clearly changing. So the search was repeated from another seed. That gave a path whose saddles and end reach -0.29 eV, and whose reaction energy, with any further reactions, is +0.03 eV. It was less sound or not clearly better, so this record gives the first. The first's reaction energy is +0.03 eV."], "states": {"about": "All of these are r²SCAN+rVV10's, unless a key names another method. An atom's number is its place in the cell, and a bonded neighbour is any atom within about 1.3 times the sum of the covalent radii, which at a saddle can be a mere contact. Energies count from the surface before the step, with any arriving gas far away. An imaginary wavenumber is from DFT's curvature along a direction that the optimiser's model gave, so its size is roughly a lower limit. Stiff vibrations are the harmonic ones above 1300 cm⁻¹, of the atoms around the reacting bonds alone. A slab's gap and edges are those of the whole thin slab at its k-points, surface states and underside included, so they aren't the material's own. Where a molecule has no bound empty level, its LUMO is a state of its box. The dipole is the whole cell's, and is positive where its positive end is on top. Bader's charges are from VASP's smooth valence density, in basins that critic2 found, and in tests lay up to 0.23 e from those of our DFT code (about 6% of Si's, and 10% of H's). ", "in_order": [{"state": "the surface before the step", "is": "a minimum", "lengths_Å": {"Si71–O111": 1.61}, "stiff_vibrations_per_cm": [3405], "bonded_neighbours_Å": {"Si71": "O77 1.61, O111 1.61, O56 1.62, O65 1.63", "O111": "H116 0.98, Si71 1.61"}, "bader_charges_e": {"Si71": 3.24, "O111": -1.51}, "gap_eV": {"r²SCAN+rVV10": 6.44, "HSE06-D3(BJ)": 7.54}, "band_edges_from_the_vacuum_eV": {"r²SCAN+rVV10": {"highest_filled": -8.5, "lowest_empty": -2.06}, "HSE06-D3(BJ)": {"highest_filled": -9.41, "lowest_empty": -1.87}}, "dipole_e_Å": -0.24}, {"state": "the first arriving gas", "is": "a molecule of HF", "lengths_Å": {"F121–H122": 0.92}, "stiff_vibrations_per_cm": [4055], "bonded_neighbours_Å": {"F121": "H122 0.92", "H122": "F121 0.92"}, "bader_charges_e": {"F121": -0.77, "H122": 0.77}, "homo_lumo_gap_eV": {"r²SCAN+rVV10": 9.72, "HSE06-D3(BJ)": 10.73}}, {"state": "the second arriving gas", "is": "a molecule of H₂O", "lengths_Å": {"O123–H124": 0.96}, "stiff_vibrations_per_cm": [1629, 3778, 3882], "bonded_neighbours_Å": {"O123": "H124 0.96, H125 0.96", "H124": "O123 0.96"}, "bader_charges_e": {"O123": -1.25, "H124": 0.62}, "homo_lumo_gap_eV": {"r²SCAN+rVV10": 7.19, "HSE06-D3(BJ)": 7.95}}, {"state": "the adsorbed complex", "is": "a minimum off the path, the lowest that was found with the gas whole, which may lie at another site", "energy_eV": -1.47, "lengths_Å": {"O123–H122": 1.25, "F121–H122": 1.11, "O123–H124": 0.99, "F121–H107": 1.62, "F121–H120": 1.66}, "stiff_vibrations_per_cm": [1473, 1548, 1707, 3245, 3357, 3370], "bonded_neighbours_Å": {"H107": "O102 0.99", "H120": "O115 0.98", "F121": "H122 1.11", "H122": "F121 1.11, O123 1.25", "O123": "H124 0.99, H125 0.99, H122 1.25", "H124": "O123 0.99"}, "bader_charges_e": {"H107": 0.71, "H120": 0.7, "F121": -0.79, "H122": 0.72, "O123": -1.32, "H124": 0.69, "sum over the atoms from the gas": -0.01}, "gap_eV": {"r²SCAN+rVV10": 6.22, "HSE06-D3(BJ)": 7.35}, "dipole_e_Å": -0.26}, {"state": "the path's start", "is": "a minimum", "energy_eV": -1.23, "lengths_Å": {"Si71–F121": 4.23, "O123–H122": 1.44, "O111–H124": 1.87, "F121–H122": 1.0, "O123–H124": 0.98, "Si71–O111": 1.63}}, {"state": "saddle 1", "is": "a saddle", "energy_eV": -0.32, "lengths_Å": {"Si71–F121": 2.04, "O123–H122": 1.03, "O111–H124": 1.25, "F121–H122": 1.44, "O123–H124": 1.17, "Si71–O111": 1.7}, "angles_deg": {"H122–F121–Si71": 113, "O111–Si71–F121": 81, "F121–H122–O123": 147, "H124–O123–H122": 88, "O123–H124–O111": 166, "Si71–O111–H124": 117}, "imaginary_wavenumber_per_cm": 397, "stiff_vibrations_per_cm": [1453, 1592, 1834, 2729, 3055, 3754], "bonded_neighbours_Å": {"Si71": "O77 1.62, O65 1.63, O56 1.68, O111 1.70, F121 2.04", "O111": "H116 1.00, H124 1.25, Si71 1.70", "F121": "Si71 2.04", "H122": "O123 1.03", "O123": "H125 0.97, H122 1.03, H124 1.17", "H124": "O123 1.17, O111 1.25"}, "bader_charges_e": {"Si71": 3.25, "O111": -1.46, "F121": -0.83, "H122": 0.7, "O123": -1.29, "H124": 0.66}, "gap_eV": {"r²SCAN+rVV10": 6.33, "HSE06-D3(BJ)": 7.45}, "dipole_e_Å": 0.05}, {"state": "intermediate 1", "is": "a minimum", "energy_eV": -0.49, "lengths_Å": {"Si71–F121": 1.75, "O123–H122": 0.97, "O111–H124": 1.03, "F121–H122": 2.1, "O123–H124": 1.54, "Si71–O111": 1.77}}, {"state": "saddle 2", "is": "a saddle", "energy_eV": -0.29, "lengths_Å": {"Si71–F121": 1.71, "O123–H122": 0.97, "O111–H124": 0.97, "F121–H122": 2.24, "O123–H124": 2.27, "Si71–O111": 1.86}, "angles_deg": {"H122–F121–Si71": 115, "O111–Si71–F121": 80, "F121–H122–O123": 126, "H124–O123–H122": 81, "O123–H124–O111": 125, "Si71–O111–H124": 108}, "stiff_vibrations_per_cm": [1631, 1654, 2378, 3637, 3702, 3786], "bonded_neighbours_Å": {"Si71": "O77 1.63, O65 1.66, O56 1.70, O111 1.86, F121 1.71", "O111": "H124 0.97, H116 1.05, Si71 1.86", "F121": "Si71 1.71", "H122": "O123 0.97", "O123": "H122 0.97, H125 0.97", "H124": "O111 0.97"}, "bader_charges_e": {"Si71": 3.26, "O111": -1.41, "F121": -0.86, "H122": 0.65, "O123": -1.32, "H124": 0.69}, "gap_eV": {"r²SCAN+rVV10": 6.28, "HSE06-D3(BJ)": 7.41}, "dipole_e_Å": -0.04}, {"state": "the path's end", "is": "a minimum", "energy_eV": -1.47, "lengths_Å": {"Si71–F121": 1.58, "O123–H122": 0.96, "O111–H124": 0.97, "F121–H122": 2.94, "O123–H124": 4.41, "Si71–O111": 3.99}, "stiff_vibrations_per_cm": [1649, 1653, 3449, 3459, 3765, 3820], "bonded_neighbours_Å": {"Si71": "F121 1.58, O77 1.60, O56 1.61, O65 1.62", "O111": "H124 0.97, H116 0.98", "F121": "Si71 1.58", "H122": "O123 0.96", "O123": "H122 0.96, H125 0.98", "H124": "O111 0.97"}, "bader_charges_e": {"Si71": 3.27, "O111": -1.3, "F121": -0.84, "H122": 0.64, "O123": -1.31, "H124": 0.65}, "gap_eV": {"r²SCAN+rVV10": 6.28, "HSE06-D3(BJ)": 7.43}, "dipole_e_Å": -0.15}, {"state": "the surface after the step", "is": "a minimum", "lengths_Å": {"Si71–F121": 1.58}, "bonded_neighbours_Å": {"Si71": "F121 1.58, O77 1.61, O56 1.61, O65 1.61", "F121": "Si71 1.58"}, "bader_charges_e": {"Si71": 3.26, "F121": -0.84}, "gap_eV": {"r²SCAN+rVV10": 6.31, "HSE06-D3(BJ)": 7.42}, "band_edges_from_the_vacuum_eV": {"r²SCAN+rVV10": {"highest_filled": -8.35, "lowest_empty": -2.05}, "HSE06-D3(BJ)": {"highest_filled": -9.28, "lowest_empty": -1.86}}, "dipole_e_Å": -0.24}, {"state": "the first leaving gas", "is": "a molecule of H₂O", "lengths_Å": {"O111–H124": 0.96}, "stiff_vibrations_per_cm": [1632, 3776, 3880], "bonded_neighbours_Å": {"O111": "H116 0.96, H124 0.96", "H124": "O111 0.96"}, "bader_charges_e": {"O111": -1.21, "H124": 0.61}, "homo_lumo_gap_eV": {"r²SCAN+rVV10": 7.2, "HSE06-D3(BJ)": 7.96}}, {"state": "the second leaving gas", "is": "a molecule of H₂O", "lengths_Å": {"O123–H122": 0.96}, "stiff_vibrations_per_cm": [1636, 3787, 3890], "bonded_neighbours_Å": {"H122": "O123 0.96", "O123": "H125 0.96, H122 0.96"}, "bader_charges_e": {"H122": 0.63, "O123": -1.25}, "homo_lumo_gap_eV": {"r²SCAN+rVV10": 7.19, "HSE06-D3(BJ)": 7.96}}]}, "structures": {"about": "Positions in Å of the reacting groups and the atoms that hold them, with the vacuum along +z. The minima and saddles are r²SCAN+rVV10's. The slab is periodic in its plane, so two bonded atoms may be printed a cell apart.", "the path's start": "O56 4.59 10.92 12.45; O65 2.62 9.33 13.34; Si71 4.06 10.00 13.67; O77 5.09 8.79 13.95; O111 4.05 10.88 15.03; H116 3.68 11.80 14.97; F121 4.07 7.30 16.93; H122 3.43 8.06 16.88; O123 2.58 9.22 16.78; H124 3.07 9.92 16.29; H125 1.77 9.06 16.27", "saddle 1": "O56 4.67 10.95 12.57; O65 2.70 9.40 13.03; Si71 4.12 9.84 13.70; O77 5.38 8.82 13.66; O111 4.06 10.96 14.98; H116 3.83 11.90 14.72; F121 3.51 8.59 15.20; H122 2.77 9.28 16.23; O123 2.56 10.18 16.69; H124 3.29 10.69 15.93; H125 1.65 10.40 16.46", "saddle 2": "O56 4.68 10.95 12.59; O65 2.73 9.44 12.96; Si71 4.11 9.88 13.78; O77 5.32 8.79 13.75; O111 4.62 11.21 14.97; H116 4.19 12.14 14.74; F121 3.41 9.29 15.22; H122 1.96 10.67 16.22; O123 2.15 11.56 16.53; H124 4.24 10.99 15.84; H125 1.30 12.02 16.47", "the path's end": "O56 4.63 10.94 12.52; O65 2.61 9.33 13.22; Si71 4.05 9.94 13.63; O77 5.07 8.74 13.91; O111 5.86 12.53 16.06; H116 5.02 12.71 15.59; F121 3.88 10.69 15.01; H122 2.02 12.12 16.79; O123 1.86 13.02 16.52; H124 6.24 13.41 16.23; H125 0.97 13.02 16.12"}, "notes_on_the_results": {"doubts": ["At saddle 2 none of the step's own bonds is clearly forming or breaking: each is either well beyond a bond's length or little changed by the unstable mode, in which O123 moves most. So it's either a very loose saddle or that of another motion on the way, such as a group's turning. Values that rest on it are this path's, and a better path may lie lower."]}, "run_times": ["search for the step's paths with the learned potential PET-MAD and D3(BJ), 2 runs (125 atoms): 6,274 to 8,683 s each on 16 vCPUs (AMD EPYC).", "starts for a second search with the learned potential PET-MAD and D3(BJ), 2 runs (125 atoms): 289 to 523 s each on 8 vCPUs (AMD EPYC, Intel Xeon).", "searches for saddles and their ends with a learned potential, and not DFT, 2 runs (125 atoms): 110 to 197 s each on one shared H100.", "single points on a second search's paths with the learned potential PET-MAD and D3(BJ), 2 runs (125 atoms): 235 to 265 s each on 4 vCPUs (AMD EPYC).", "search for the lowest product with the learned potential PET-MAD and D3(BJ), 2 runs (122 to 125 atoms): 471 to 496 s each on 16 vCPUs (AMD EPYC).", "first guesses at the step's saddles with the learned potential PET-MAD and D3(BJ) (122 atoms): 558 s on 16 vCPUs (AMD EPYC).", "relaxations with a learned potential, and not DFT (119 atoms): 20 s on one shared H100.", "checks of the proposed structures with the learned potential PET-MAD and D3(BJ) (122 atoms): 37 s on 8 vCPUs (Intel Xeon).", "search for adsorbed complexes with the learned potential PET-MAD and D3(BJ), 2 runs (125 atoms): 1,035 to 1,110 s each on 16 vCPUs (AMD EPYC).", "single points of a molecule or a capped cluster in HSE06-D3(BJ), ωB97M-V, r²SCAN+rVV10, in a triple-zeta basis, in PySCF, 10 runs (2 to 14 atoms): 9 to 98 s each on 8 vCPUs (AMD EPYC).", "CCSD(T) of a molecule or a capped cluster in a triple-zeta basis, with MP2 in a quadruple-zeta one, in PySCF, 6 runs (2 to 9 atoms): 6 to 48 s each on 8 vCPUs (AMD EPYC).", "CCSD(T) of a molecule or a capped cluster in a triple-zeta basis, with MP2 in a quadruple-zeta one, in PySCF, 4 runs (14 atoms): 145 to 223 s each on 16 vCPUs (AMD EPYC)."]}